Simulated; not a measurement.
{"formula": "PdCu2Zn3", "space_group": "P4/mmm", "property": "plasma frequency and Fermi velocity", "method": {"name": "r²SCAN", "program": "The DFT code and BoltzTraP2 26.3.1", "known_error": "In our tests on 28 metals, its plasma frequencies missed the measured ones by 13% in the median and were mostly too high, most of all in the magnets Fe and FeSn, at 1.7 and 2.6 times the measured."}, "notes": ["BoltzTraP2 interpolated the bands from 612 irreducible k-points. The sums over the Fermi surface are at 300 K, without spin–orbit coupling. The plasma frequency is Drude's, unscreened. All electrons are taken to have one mean free path λ, which isn't calculated. Correlations that make electrons heavier are left out."], "structure": {"cell": {"a": 2.962, "c": 8.865}, "sites": [["Pd", "1a", 0, 0, 0], ["Cu", "2g", 0, 0, 0.3393], ["Zn", "1d", 0.5, 0.5, 0.5], ["Zn", "2h", 0.5, 0.5, 0.178]], "relaxed_in": "r²SCAN", "starting_structure": "a calculated one from the Alexandria database"}, "values": {"plasma_frequency_eV": 8.03, "rms_fermi_velocity_1e5_m_per_s": 10.6, "resistivity_times_mean_free_path_1e-16_ohm_m2": 8.42, "lowest_plasma_frequency_eV": 7.51, "highest_plasma_frequency_eV": 8.27, "resistivity_times_mean_free_path_along_best_axis_1e-16_ohm_m2": 7.78, "resistivity_times_mean_free_path_along_worst_axis_1e-16_ohm_m2": 10.1}, "ground_state": {"method": "r²SCAN", "program": "dft", "energy_above_hull_meV_per_atom": 16, "magnetic_order": "none"}, "notes_on_the_results": {"notes": ["The plasma frequency is 8.27 eV in the ab plane and 7.51 along c, with a root mean square of 8.03. On their own k-mesh, these sums have 0.29 states per eV and atom at the Fermi level.", "The resistivity times λ is 7.78 × 10⁻¹⁶ Ω m² in the ab plane and 10.1 along c, with a harmonic mean of 8.42."]}, "run_times": {"this_property": ["r²SCAN single point with band energies, 4 runs (6 atoms, 588 k-points): from 12 s (bands at 105 k-points) to 22 s (bands at 320 k-points) on 4 vCPUs (AMD EPYC), summing to 73 s.", "r²SCAN single point with band energies (6 atoms, 588 k-points, bands at 612 k-points): 9 s on 16 vCPUs (AMD EPYC).", "BoltzTraP2, band interpolation and Boltzmann transport, 3 runs (6 atoms): from 13 s (4 bands, 105 irreducible k-points) to 21 s (4 bands, 612 irreducible k-points) on 4 vCPUs (AMD EPYC), summing to 52 s.", "Together these used 11 vCPU-minutes."]}}